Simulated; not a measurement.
{"property": "core-level binding energies and their shifts (XPS)", "surface": "hydroxylated anatase TiO₂(001), with 4.7 terminal OH per nm²", "species": "What this step leaves on the surface.", "step": "Co-reactant's ligand exchange, on hydroxylated anatase TiO₂(001), with 4.7 terminal OH per nm²: first TiI₄ binds at O–H and loses I as HI; and in this step H₂O replaces the grafted group's I with OH, releasing HI", "equation": "O–TiI₃* + H₂O → O–TiI₂(OH)* + HI", "notation": "A star marks what is bound to the surface. The atoms before a grafted atom count the surface's hydrogens that its ligands have taken, and it may be bonded to more.", "molecules": ["TiI₄, titanium tetraiodide", "H₂O, water", "HI, hydrogen iodide"], "structure_from": "r²SCAN+rVV10 in our DFT code relaxed it, after a search with a learned potential. In that functional the step's energy is -0.34 eV, where a negative one is downhill. That doesn't show that the step occurs, and the product may have lower forms.", "series": ["Core levels after a step on several surfaces: first TiI₄ binds at X–H and loses I as HI; and in this step H₂O replaces the grafted group's I with OH, releasing HI, changing the surface", "Core levels after a step on hydroxylated anatase TiO₂(001), with 4.7 terminal OH per nm²: first TiL₄ binds at O–H and loses L as HL; and in this step H₂O replaces the grafted group's L with OH, releasing HL, changing the ligand L"], "slab": "The slab was cut from the bulk crystal, with 4 trilayers, of which the lowest 2 are held. Split water has opened every third row of its Ti–O–Ti bridges, at places that were sought with the learned potential PET-MAD and ranked in r²SCAN+rVV10. Its back has the same ending, which is held too. Here its cell has 79 O, 37 Ti, 12 H and 2 I in all, on 1.28 nm², which makes 0.78 of the added species per nm². The spacing of the opened rows is this cell's, and the slab leaves out the real clean face's reconstruction. One OH in six gives no hydrogen bond.", "definition": "A binding energy is the energy that takes one electron out of that atom's core shell, with the other electrons relaxed and the nuclei held, as in the main line of an X-ray photoelectron spectrum (XPS). It counts from the clean face's vacuum level, with the substrate's own lines held where they are on the clean face, as spectra are aligned in practice. A measured spectrum counts from the sample's Fermi level, and so lies several eV lower, so it's the distances between the lines here, the substrate's included, that compare with one. A shift is this line less the other, so that a positive one is a higher binding energy. Its initial-state part is the change in the depth of the shell's Kohn–Sham level without a hole, and its final-state part is the rest, which is negative where the hole is better screened. Satellites, multiplets and vibrations are left out.", "method": "Plane-wave PAW DFT in VASP 6.6.1, in r²SCAN, HSE06 and PBEsol, all on that one structure, with a cutoff of 450 eV, real-space projectors, Gaussian smearing of 0.05 eV, a shifted 2×2 mesh, and the Coulomb kernel cut off across the vacuum. The PAW files are O, Ti_sv, H and I. Each energy is the difference of two self-consistent total energies, with and without the hole (ΔSCF). The hole is spherical and has no spin, and the rest of the core is frozen. The runs have no spin. The electron leaves the slab. Our own classical correction turns the thin slab, with a hole in every cell, into a thick solid with one hole. It treats the hole as a charge in a layered dielectric (after Komsa and Pasquarello, Phys. Rev. Lett. 110, 095505, 2013), whose permittivity is the slab's own answer to a field in r²SCAN. With a hole the bands' fillings are held, with few or no empty bands, so VASP's warnings of too few bands and of their order are expected. The energy is minimised until a step gains under 3 meV, or for at most 16 steps (twice, if those still gain over 30), in PBEsol from the ground state's orbitals, and then in each other functional from the last one's. That aims at the state which grows out of the ground state, though where the hole pulls an empty level down, electrons can drift into it. HSE06 took one point of that mesh, plus r²SCAN's change from there to the whole mesh. Charges are Bader's, from critic2, and count the hole's own. They're only a rough guide to a shift, since a hole makes its atom's basin swell, and the border between two atoms of one element moves easily. So a species' gain of Bader electrons overstates what the hole draws from the slab, most of all where its atom is bonded to the surface. A bond here is a distance within about 0.4 Å of the sum of two covalent radii.", "scale": "The calculation gives only differences, so each functional is made to match one measured line of each element, which no shift depends on: Ti 2p3/2 at 453.8 eV from the Fermi level in titanium (as given by the X-Ray Data Booklet), with HSE06 made to match r²SCAN on TiCl4 gas instead; O 1s at 539.9 eV in H2O gas (as given by Ozaki et al., 2016); I 3d5/2 at 627.56 eV in HI gas (as given by Beach, 1985). ", "known_errors": "Our lab check was on OH, water and small molecules on oxides, half of them on TiO₂. r²SCAN missed 14 measured shifts between two lines of one element in one sample by 0.30 eV on average, or 11% of their mean size (HSE06 by 0.31 eV and PBEsol by 0.29 eV), and by 1.1 at most, and had the right sign in 14 of the 14 of 0.2 eV or more. It missed 4 distances between lines of unlike elements by 0.34 eV on average, or 0.16% (HSE06 by 0.26 eV and PBEsol by 0.53 eV), and by 0.5 at most. That met our own marks. It had no case like this one, with such a species on this sort of substrate, so these values' errors may be larger. A transition metal's own line in a compound is less sure: r²SCAN missed 6 measured shifts of Ti, Cr, Fe and Co between gases by 0.45 eV on average, or 18% (HSE06 by 0.30 eV). The scale of Ti is set in a metallic crystal, and carries over to other materials less well. On such scales r²SCAN's binding energies of gases were off from measurements by -0.1 to +0.1 eV for Sn, -1.2 to -0.3 eV for Ti, -1.1 to -0.3 eV for Cr, +0.3 to +0.4 eV for Fe and +0.2 to +0.9 eV for Co (at most 0.3%), and no other element was tested. A distance between such a line and another element's has that error too, and shifts between like compounds should be surer. On the molecules by which we chose the PAW files, r²SCAN's shifts differed on average from those of all-electron PySCF, whose whole core relaxes, by 0.09 eV for Ti (3%; 3 molecules; 0.10 eV in the final-state part alone), 0.03 eV for O (2%; 8 molecules; 0.05 eV in the final-state part alone) and 0.05 eV for I (1%; 3 molecules; 0.32 eV in the final-state part alone). In tests on a few insulators and semiconductors, a line moved by 0.03 eV on average and 0.16 at most with the holes twice as far apart, at the same coverage (21 holes, in PBEsol); by 0.03 eV on average and 0.10 at most with a thicker slab (9 holes, in PBEsol); by 0.01 eV on average and 0.08 at most with a finer k-mesh (15 holes, in PBEsol); by 0.03 eV on average and 0.13 at most with a cutoff of 600 eV and exact projectors (9 holes, in r²SCAN). Between our thin slabs of one compound, the distance of the substrate's own lines from each other varies by up to about 0.4 eV (0.7 in SrTiO₃). No shift of a surface species from a free molecule was checked against measurements, and such a one also has the error of the face's vacuum level. The lines are for this coverage, and include the field of the species in the other cells. In three PBEsol tests outside metals, a quarter of the coverage moved a line by 0.14 to 0.37 eV, or 14 to 27% of the species' change to the vacuum level. A line also depends on its structure: bonds 0.02 Å shorter moved one molecule's Hf 4f by 0.22 eV.", "substrate": {"about": "Its own lines are of a hole on one atom near the clean slab's middle, which is only 5 Å under its outermost atoms, moved by their initial-state shifts to the mean of that element's atoms there.", "binding_energy_eV": {"Ti 2p3/2": {"r²SCAN": 463.5, "HSE06": 463.84, "PBEsol": 463.03}, "O 1s": {"r²SCAN": 535.65, "HSE06": 535.76, "PBEsol": 535.69}}, "standard_deviation_of_those_atoms'_levels_in_r²SCAN_eV": {"Ti": 0.06, "O": 0.12}, "electronic_permittivity_in_the_slab's_middle_in_r²SCAN": 5.7, "change_of_the_vacuum_level_from_the_clean_face's_in_r²SCAN_eV": 0.46}, "lines": [{"line": "Ti 2p3/2", "atom": "Ti1", "which_is": "Ti in HI2OTi, bonded to O and 2 I, and to 2 O of the surface", "atoms_like_it_with_itself": 1, "bond_lengths_ang": {"O": [1.94], "I": [2.67, 2.67], "surface O": [1.76, 1.94]}, "height_over_the_clean_face's_outermost_heavy_atom_ang": 1.0, "binding_energy_eV": {"r²SCAN": 462.67, "HSE06": 462.79, "PBEsol": 462.29}, "shifts": [{"from": "the substrate's own line", "eV": {"r²SCAN": -0.83, "HSE06": -1.05, "PBEsol": -0.74}, "initial-state_part_in_r²SCAN_eV": -0.68, "final-state_part_in_r²SCAN_eV": -0.15}, {"from": "free TiI4's Ti bonded to 4 I", "eV": {"r²SCAN": -0.47, "HSE06": -0.28, "PBEsol": -0.53}, "initial-state_part_in_r²SCAN_eV": 0.14, "final-state_part_in_r²SCAN_eV": -0.61}], "in_r²SCAN": {"bader_charge_without_and_with_the_hole_e": [2.08, 1.79], "species'_gain_of_bader_electrons_with_the_hole": 0.52, "correction_for_the_hole's_images_already_included_eV": 2.84}}, {"line": "O 1s", "atom": "O2", "which_is": "O in HI2OTi, bonded to H and Ti, and to Ti of the surface", "atoms_like_it_with_itself": 1, "bond_lengths_ang": {"H": [0.99], "Ti": [1.94], "surface Ti": [2.02]}, "hydrogen_bonds": ["donated to O, 1.63 Å from the H"], "height_over_the_clean_face's_outermost_heavy_atom_ang": 0.1, "binding_energy_eV": {"r²SCAN": 536.46, "HSE06": 536.54, "PBEsol": 536.46}, "shifts": [{"from": "the substrate's own line", "eV": {"r²SCAN": 0.81, "HSE06": 0.79, "PBEsol": 0.77}, "initial-state_part_in_r²SCAN_eV": 0.0, "final-state_part_in_r²SCAN_eV": 0.81}, {"from": "free H2O's O bonded to 2 H", "eV": {"r²SCAN": -3.44, "HSE06": -3.36, "PBEsol": -3.44}, "initial-state_part_in_r²SCAN_eV": 0.69, "final-state_part_in_r²SCAN_eV": -4.13}], "in_r²SCAN": {"bader_charge_without_and_with_the_hole_e": [-1.27, -0.84], "species'_gain_of_bader_electrons_with_the_hole": 0.28, "correction_for_the_hole's_images_already_included_eV": 2.66}}, {"line": "I 3d5/2", "atom": "I3", "which_is": "I in HI2OTi, bonded to Ti", "atoms_like_it_with_itself": 2, "bond_lengths_ang": {"Ti": [2.67]}, "hydrogen_bonds": ["accepted from O, 2.59 Å from the H"], "height_over_the_clean_face's_outermost_heavy_atom_ang": 2.8, "binding_energy_eV": {"r²SCAN": 624.54, "HSE06": 624.62, "PBEsol": 624.6}, "shifts": [{"from": "free TiI4's I bonded to Ti", "eV": {"r²SCAN": -1.61, "HSE06": -1.59, "PBEsol": -1.58}, "initial-state_part_in_r²SCAN_eV": -0.74, "final-state_part_in_r²SCAN_eV": -0.87}], "in_r²SCAN": {"bader_charge_without_and_with_the_hole_e": [-0.5, 0.13], "species'_gain_of_bader_electrons_with_the_hole": 0.27, "correction_for_the_hole's_images_already_included_eV": 2.93}}, {"line": "O 1s", "atom": "O4", "which_is": "surface O bonded to H and Ti, and to Ti of the species", "atoms_like_it_with_itself": 1, "bond_lengths_ang": {"H": [0.99], "Ti": [2.03], "species Ti": [1.94]}, "hydrogen_bonds": ["donated to O, 1.64 Å from the H"], "height_over_the_clean_face's_outermost_heavy_atom_ang": 0.1, "binding_energy_eV": {"r²SCAN": 536.46, "HSE06": 536.54, "PBEsol": 536.46}, "shifts": [{"from": "the substrate's own line", "eV": {"r²SCAN": 0.81, "HSE06": 0.79, "PBEsol": 0.77}, "initial-state_part_in_r²SCAN_eV": 0.0, "final-state_part_in_r²SCAN_eV": 0.81}], "in_r²SCAN": {"bader_charge_without_and_with_the_hole_e": [-1.26, -0.85], "correction_for_the_hole's_images_already_included_eV": 2.66}}, {"line": "Ti 2p3/2", "atom": "Ti5", "which_is": "surface Ti bonded to 5 O, and to O of the species", "atoms_like_it_with_itself": 1, "bond_lengths_ang": {"O": [1.77, 2.03, 2.03, 2.03, 2.07], "species O": [2.02]}, "height_over_the_clean_face's_outermost_heavy_atom_ang": -1.3, "doubt": "Its energy was slow to settle, probably as electrons drifted into a level that the hole pulls down. So every functional's value may include some or all of that transfer, and a measured line may be split, or lie higher. ", "binding_energy_eV": {"r²SCAN": 463.3, "HSE06": 463.59, "PBEsol": 462.86}, "shifts": [{"from": "the substrate's own line", "eV": {"r²SCAN": -0.2, "HSE06": -0.25, "PBEsol": -0.18}, "initial-state_part_in_r²SCAN_eV": -0.12, "final-state_part_in_r²SCAN_eV": -0.08}], "in_r²SCAN": {"bader_charge_without_and_with_the_hole_e": [2.3, 2.07], "correction_for_the_hole's_images_already_included_eV": 2.58}}, {"line": "O 1s", "atom": "O6", "which_is": "surface O bonded to Ti, and to Ti of the species", "atoms_like_it_with_itself": 1, "bond_lengths_ang": {"Ti": [1.82], "species Ti": [1.76]}, "height_over_the_clean_face's_outermost_heavy_atom_ang": -0.1, "binding_energy_eV": {"r²SCAN": 535.97, "HSE06": 536.03, "PBEsol": 536.01}, "shifts": [{"from": "the substrate's own line", "eV": {"r²SCAN": 0.32, "HSE06": 0.27, "PBEsol": 0.32}, "initial-state_part_in_r²SCAN_eV": 0.14, "final-state_part_in_r²SCAN_eV": 0.18}], "in_r²SCAN": {"bader_charge_without_and_with_the_hole_e": [-1.07, -0.69], "correction_for_the_hole's_images_already_included_eV": 2.68}}], "agreement_of_the_functionals": {"shifts_whose_sign_they_agree_on": 8, "shifts_whose_sign_they_disagree_on": 0, "their_mean_span": "0.11 eV, or 10% of the shifts' mean size"}, "clean_face's_top_atoms'_binding_energies_in_r²SCAN_eV": ["O bonded to H and Ti, 0.1 Å deep: 536.17", "O bonded to H and Ti, 0.1 Å deep: 536.97", "Ti bonded to 5 O, 1.7 Å deep: 463.21", "O bonded to 2 Ti, 0.9 Å deep: 535.73", "O bonded to 3 Ti, 1.9 Å deep: 535.79", "O bonded to 3 Ti, 3.5 Å deep: 535.63"], "structure": {"about": "In Å, with z along the outward normal. The atoms with lines are numbered, and the rest of the species and the slab's nearest atoms follow.", "cell_ang": [[11.325, 0.0, 0.0], [0.0, 11.325, 0.0], [0.0, 0.0, 24.0]], "atoms": ["Ti1 0.00 0.00 0.00", "O2 -1.11 1.29 -0.92", "I3 -1.98 -0.49 1.72", "O4 1.11 1.29 -0.92", "Ti5 0.00 2.18 -2.36", "O6 0.00 -1.37 -1.10", "I 1.98 -0.49 1.72", "H -2.11 1.27 -0.95", "H 2.10 1.27 -0.95", "O -3.72 1.25 -1.20", "O 0.00 3.90 -1.93", "Ti 0.00 -2.42 -2.59", "O 1.90 2.24 -3.06", "O -1.90 2.24 -3.06", "H -3.90 0.27 -1.14", "O 0.00 1.67 -4.37", "H 3.35 -1.43 -0.27", "H -3.35 -1.43 -0.27", "Ti -3.79 2.34 -2.61", "O 3.72 1.25 -1.20", "O -1.88 -2.14 -3.01", "O 1.88 -2.14 -3.01", "O 0.00 -4.10 -1.99", "H 3.89 0.26 -1.14", "O -3.84 -1.28 -1.11", "Ti -1.85 1.81 -4.94", "Ti 1.86 1.81 -4.94", "Ti 3.79 2.34 -2.61", "Ti 0.00 5.55 -2.73", "O -3.83 4.02 -1.94", "O 3.83 -1.28 -1.11", "O 0.00 -2.03 -4.55"]}, "run_times": ["the ground state of a slab in VASP, in PBEsol and then r²SCAN, with its answer to a field (130 atoms): 1,231 s on 16 vCPUs (Intel Xeon).", "the ground state of a slab in VASP, in PBEsol and then r²SCAN and then HSE06 (130 atoms): 3,286 s on 16 vCPUs (Intel Xeon).", "a core hole of a slab in VASP, in PBEsol and then r²SCAN, 6 runs (130 atoms): 700 to 1,158 s each on 16 vCPUs (AMD EPYC, Intel Xeon).", "a core hole of a slab in VASP, in PBEsol and then r²SCAN and then HSE06, 6 runs (130 atoms): 1,838 to 2,824 s each on 16 vCPUs (AMD EPYC, Intel Xeon)."]}